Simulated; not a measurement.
{"step": "Mo(N(CH3)2)4* → Mo(N(CH3)2)3* + N(CH3)2*", "face": "tetragonal MoSi₂(112)", "about": "Part of a network of reactions for the thermal atomic layer deposition of MoSi2 on itself. The slab was cut from the crystal at rev-vdW-DF2's lattice (a = 3.215, c = 7.867 Å), and is 8.3 Å thick, with its lowest 57% of atoms held and Si outermost. In rev-vdW-DF2 it had the lowest surface energy of 19 endings of 9 low-index faces that aren't polar, each in its smallest cell, at chemical potentials midway between those of the film's equilibria with its two neighbouring solids. In rev-vdW-DF2's tests of this slab with Cl, CO and an adatom, a finer k-mesh than the energies' moved an energy of adsorption by up to 0.02 eV (1.8%), a wider cell (where the site was the same) by 0.03 eV (2.3%), and more held layers by 0.09 eV (7.4%), where the percentages are of those energies' mean size. Its outer atoms shift off their symmetric places, in patterns that lie within 0.02 eV a cell of one another. The film is taken to be this form of the crystal, though it may grow in another, or be amorphous.", "method": "Plane-wave PAW DFT in our DFT code. rev-vdW-DF2 made the structures and vibrations, from starts that learned potentials proposed, and r²SCAN+rVV10, optB88-vdW and RPBE are single points on those structures. optB88-vdW is close kin to rev-vdW-DF2, so their agreement shows little, and RPBE has no dispersion, so it binds large fragments too weakly. A star marks what is adsorbed. Each fragment is alone in its cell on a clean face, where a film that grows is crowded and rough. Energies are electronic, with no zero-point energy unless they say so. The slab is Mo32Si80, with its lowest 64 atoms held, in a cell of 1.65 nm² by 27.5 Å, with a dipole correction. Its k-mesh is 2×2 shifted for structures and 2×2 shifted for energies, which are extrapolated from a Gaussian smearing of 0.2 eV. Each energy had a search for lower electronic states. rev-vdW-DF2's also tested for a magnet, and the other methods have spin only where it found one. Wavenumbers are with the slab held still, so by the reduced mass the stretch of a bond to one of its atoms is too low, by up to about half where that atom is much the lighter. Reactants and products are each at their lowest found, and apart, from runs that aren't among those timed here. For a metal complex that any cycle doses, a whole silane, H2, O2, O3 and N2O, that is only among the forms in which it lands from the gas. Free molecules and solids were relaxed in rev-vdW-DF2 too, in cells and meshes of their own, and each method has one cutoff for them and the slab. Atoms count as bonded within 1.22 times the sum of their covalent radii plus 0.1 Å, and hollows of different stacking aren't told apart.", "search": "The learned potential PET-MAD began 18 scans and 40 guesses with the bonds half made, and refined the lowest, which it also tried at 24 other places. Another learned potential climbed from 32 copies of the lowest tops. A second search began from a low pose of Mo(N(CH3)2)4* that DFT had relaxed, and DFT also tried pulling that apart. DFT tried 6 of the lowest paths, and a lower one may exist. Moves between sites and conformers are taken to be faster than the step. One calculator jumped between all these structures, which is the likely cause of any warning on its trajectory's energy.", "known_errors": ["Against 15 barriers of small molecules on Ru, Rh, Ir and NiAl, derived from measurements (three are those of functionals that match molecular beams, one of them RPBE), the mean absolute error was 0.41 eV (46% of the mean size) in rev-vdW-DF2, 0.50 (55%) in r²SCAN+rVV10, 0.35 (39%) in optB88-vdW and 0.16 (18%) in RPBE. On average rev-vdW-DF2 put the 7 from the gas 0.56 eV (77%) too low, the 5 splittings on the surface 0.29 eV (31%) too low and the 3 recombinations 0.28 eV (22%) too high. In rev-vdW-DF2, 29 differences between them of over 0.2 eV (0.87 on average) were 58% off, and 86% had the right sign. So rev-vdW-DF2 missed our pass mark (0.2 eV and 25%, with differences under 50% off and 85% right in sign). RPBE met it. Trends between faces are barely tested. No measured case had a halogen, a precursor or a large ligand, or was on Mo or a silicide.", "In all 26 whole reactions that were checked against tabulated enthalpies (of metal halides, carbonyls and RuO₄), all four methods put the way from the gaseous precursor to the film too far uphill, by a mean 1.6 to 1.9 eV a molecule (47% to 57% of the mean size). Their spread doesn't show this error, and how it's shared among the steps is unknown.", "A random 162 steps were searched again on PET-MAD alone, about three times as hard and from another seed. In rev-vdW-DF2 its top was over 0.1 eV lower (about 14% of a typical barrier) in 24, and that much higher in 11. Only 10 of the lower ones were converged saddles that lead to the products, and those were at most 0.5 eV lower.", "As a test of the program alone, VASP made r²SCAN+rVV10 single points on the same structures for 1099 steps of smaller fragments without spin. Its barriers differed from our DFT code's by a mean 0.004 eV (0.6% of their mean size), and by at most 0.03."], "outcome": "On the lowest proposed path DFT found no saddle, and its start relaxed straight to the products. The top is no stationary point: DFT relaxed it with its reacting coordinates held where PET-MAD's path was highest, and with springs on any other bond within the adsorbate that was about to part.", "top_above_the_reactants_eV": {"rev-vdW-DF2": 0.3, "r²SCAN+rVV10": 0.28, "optB88-vdW": 0.27, "RPBE": 0.4, "range": "0.13 eV, 42% of their mean size (0.03 eV without RPBE)"}, "top_above_the_free_molecule_eV": {"rev-vdW-DF2": -2.85, "r²SCAN+rVV10": -3.14, "optB88-vdW": -2.92, "RPBE": 0.11, "range": "3.25 eV, 144% of their mean size (0.29 eV without RPBE)", "signs": "differ, but only by RPBE's"}, "reaction_energy_eV": {"rev-vdW-DF2": -2.41, "r²SCAN+rVV10": -2.62, "optB88-vdW": -2.32, "RPBE": -2.77, "range": "0.45 eV, 18% of their mean size (0.30 eV without RPBE)", "signs": "agree"}, "rates": {"about": "By transition-state theory, at kT/h over the highest in free energy of the top and the two sides, with no tunnelling, diffusion or count of equivalent paths. Where two fragments meet, a constant is per site, and is to be multiplied by both coverages. The adsorbate's atoms vibrate harmonically on a rigid slab, with imaginary modes and those under 50 cm⁻¹ raised to that, which understates the entropy of what is loosely bound.", "°C": [200, 300, 400], "forward": {"rev-vdW-DF2_zero_point_change_to_the_top_eV": 0.0, "rev-vdW-DF2_prefactor_over_the_top_at_300_°C_per_s": "4.3e+12", "log10_rate_constant_per_s": {"rev-vdW-DF2": [9.4, 10.0, 10.4], "r²SCAN+rVV10": [9.6, 10.2, 10.6], "optB88-vdW": [9.7, 10.2, 10.6], "RPBE": [8.3, 9.1, 9.6], "range": [1.4, 1.1, 1.0], "range_without_RPBE": [0.3, 0.2, 0.2]}}, "backward": {"rev-vdW-DF2_zero_point_change_to_the_top_eV": 0.03, "rev-vdW-DF2_prefactor_over_the_top_at_300_°C_per_s": "2.3e+11", "log10_rate_constant_per_s": {"rev-vdW-DF2": [-17.8, -12.8, -9.2], "r²SCAN+rVV10": [-19.8, -14.4, -10.6], "optB88-vdW": [-16.6, -11.8, -8.4], "RPBE": [-22.7, -16.8, -12.7], "range": [6.1, 5.0, 4.3], "range_without_RPBE": [3.2, 2.6, 2.2]}}, "from_the_gas": {"about": "Of an ideal gas that is trapped at every collision, and then either leaves or takes this step, on 15 sites a nm².", "collisions_per_site_and_s_at_10_Pa": [4900.0, 4400.0, 4100.0], "log10_chance_per_collision": {"rev-vdW-DF2": [0.0, 0.0, 0.0], "r²SCAN+rVV10": [0.0, 0.0, 0.0], "optB88-vdW": [0.0, 0.0, 0.0], "RPBE": [-13.5, -12.9, -12.5], "range": [13.5, 12.9, 12.5], "range_without_RPBE": [0.0, 0.0, 0.0]}}}, "in_rev-vdW-DF2": {"apart": {"Mo(N(CH3)2)4*": "Mo to 1 Mo and 3 Si; N to 1 Si (×2)", "Mo(N(CH3)2)3*": "Mo to 2 Mo and 5 Si; N to 1 Si (×3)", "N(CH3)2*": "N to 1 Si"}, "along_the_path": {"top": {"eV_against_the_top_on_the_structures_mesh": 0.0, "parting_Mo1–N6_Å": 2.69, "bonded": "Mo to 4 Si; N to 1 Si (×3)"}, "after": {"eV_against_the_top_on_the_structures_mesh": -1.04, "parting_Mo1–N6_Å": 3.56, "bonded": "Mo to 2 Mo and 5 Si; N to 1 Si (×3)"}}, "at_the_top": {"bonds_to_the_slab_Å": {"Mo1–Si(s)": [2.5, 2.57, 3.08, 3.09], "N6–Si(s)": [1.79], "N15–Si(s)": [1.83], "N33–Si(s)": [1.92]}, "own_bonds_Å": {"C2–N6": 1.47, "N6–C7": 1.47, "Mo1–N15": 2.38, "C11–N15": 1.48, "N15–C16": 1.47, "Mo1–N24": 1.98, "C20–N24": 1.46, "N24–C25": 1.45, "Mo1–N33": 2.32, "C29–N33": 1.48, "N33–C34": 1.47}, "bader_charge_e": -1.38, "bader_charges_e": {"Mo1": 1.06, "C2": 0.31, "N6": -1.37, "C7": 0.32, "C11": 0.3, "N15": -1.35, "C16": 0.31, "C20": 0.33, "N24": -1.01, "C25": 0.33, "C29": 0.3, "N33": -1.32, "C34": 0.28}, "work_function_eV": {"clean": 4.59, "with_it": 3.35}, "largest_move_of_a_slab_atom_Å": 0.67, "wavenumbers_cm-1": "15 49 64 81 87 103 129 142 148 162 163 187 194 220 224 233 236 243 256 271 276 279 289 295 302 312 332 347 358 378 387 391 432 464 476 517 521 533 547 886 896 904 914 1003 1012 1016 1019 1037 1064 1069 1073 1088 1104 1110 1111 1119 1124 1126 1130 1184 1200 1207 1210 1370 1375 1377 1378 1394 1396 1403 1405 1407 1408 1416 1418 1420 1427 1429 1432 1435 1441 1442 1445 1451 1462 1466 1473 2851 2873 2874 2885 2887 2891 2898 2904 2906 2906 2945 2951 2958 2959 2961 2964 2987 3003 3017 3026 3062 3063 3072 3085", "structure_Å": "Mo1 0.00 0.00 1.56; C2 2.09 -2.95 2.49; H3 3.12 -3.36 2.54; H4 1.70 -2.87 3.52; H5 1.49 -3.65 1.91; N6 2.13 -1.63 1.84; C7 3.24 -0.88 2.44; H8 3.37 0.09 1.96; H9 3.08 -0.76 3.52; H10 4.19 -1.45 2.29; C11 -0.70 3.03 2.46; H12 -0.62 2.95 3.55; H13 -1.25 3.96 2.22; H14 0.30 3.12 2.01; N15 -1.42 1.88 1.89; C16 -2.79 1.91 2.45; H17 -2.79 1.58 3.50; H18 -3.47 1.30 1.86; H19 -3.16 2.95 2.41; C20 2.01 1.78 3.21; H21 1.65 2.70 3.72; H22 2.40 2.06 2.22; H23 2.85 1.40 3.83; N24 0.95 0.80 3.10; C25 0.41 0.46 4.41; H26 1.20 0.03 5.06; H27 -0.40 -0.28 4.33; H28 0.01 1.35 4.94; C29 -1.03 -2.98 2.75; H30 -1.93 -3.61 2.91; H31 -0.64 -2.68 3.73; H32 -0.29 -3.58 2.23; N33 -1.41 -1.80 1.95; C34 -2.62 -1.24 2.57; H35 -2.38 -0.79 3.55; H36 -3.06 -0.48 1.93; H37 -3.37 -2.04 2.74; Si(s) -1.62 -2.15 0.07; Si(s) 1.33 0.86 -0.38; Si(s) 2.11 -1.69 0.05; Si(s) -1.26 1.69 0.08"}}, "notes": ["Whatever has over nine atoms other than H is in a wider cell than the rest. Each energy is taken against its own cell's clean slab.", "Past the top further bonds part, to give Mo(N(CH3)2)2* + 2 N(CH3)2*, so the path doesn't end at the equation's products, and any backward rate follows only from detailed balance."], "run_times": ["a search for a fragment's poses with the learned potential PET-MAD (149 atoms): 2,435 s on 16 vCPUs (AMD EPYC).", "a search for a step's saddles with the learned potential PET-MAD, 2 runs (149 atoms): 3,040 to 4,707 s each on 16 vCPUs (AMD EPYC).", "rev-vdW-DF2 search for a saddle and its ends in our DFT code, with the learned potential PET-MAD choosing the steps, 4 runs (149 atoms): 2,717 to 14,102 s each on 16 vCPUs (AMD EPYC).", "rev-vdW-DF2 relaxation of a slab in our DFT code (112 atoms): 64 s on 16 vCPUs (AMD EPYC).", "rev-vdW-DF2 single point on a slab in our DFT code, with a search for lower electronic states, 3 runs (112 to 149 atoms): 41 to 632 s each on 16 vCPUs (AMD EPYC, Intel Xeon).", "r²SCAN+rVV10 single point on a slab in our DFT code, with a search for lower electronic states, 2 runs (112 to 149 atoms): 120 to 136 s each on 16 vCPUs (AMD EPYC).", "optB88-vdW single point on a slab in our DFT code, with a search for lower electronic states, 2 runs (112 to 149 atoms): 40 to 53 s each on 16 vCPUs (AMD EPYC).", "RPBE single point on a slab in our DFT code, with a search for lower electronic states, 2 runs (112 to 149 atoms): 34 to 36 s each on 16 vCPUs (AMD EPYC).", "searches for saddles and their ends with a learned potential, and not DFT (149 atoms): 18 s on one shared H100.", "rev-vdW-DF2 relaxation of a held top in our DFT code, with the learned potential PET-MAD choosing the steps, 2 runs (149 atoms): 91 to 246 s each on 16 vCPUs (AMD EPYC).", "rev-vdW-DF2 force constants of an adsorbate by finite differences in our DFT code, 7 runs (149 atoms): 1,116 to 4,808 s each on 16 vCPUs (AMD EPYC, Intel Xeon)."]}